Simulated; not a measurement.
{"formula": "La2FeC4", "space_group": "Ibam", "property": "electric field gradients and quadrupole couplings", "method": {"name": "r²SCAN", "program": "dft", "known_error": "In our tests on 74 crystals, none a known magnet or with a U, 83 quadrupole couplings lay typically 10% from the measured ones, but small ones can be far off, and in four salts with nearly degenerate d orbitals Fe's Mössbauer splittings were mostly 1.6 to 3 times too large."}, "notes": ["The gradients are for atoms at rest. Vzz is the tensor's principal value of largest size. A coupling is the size of eQVzz/h, for the isotope's tabulated quadrupole moment Q (Stone, IAEA, INDC(NDS)-0833, 2021). A site's number counts its element's sites in the structure's order.", "The gradients are those of the magnetic state, whose order, uneven filling of the orbitals or slight distortion can give a site a gradient or an asymmetry that the structure's symmetry forbids. Where it makes a site's atoms differ, the largest is given. An NQR line leaves out the hyperfine field of that order, which would split it.", "The remaining notes are on the crystal's structure and ground state.", "r²SCAN puts the magnetic metals Cr, Fe and Co too low in energy beside many of their compounds, so one that has been made can seem unstable, most of all where that element is among its competing phases.", "r²SCAN can give a metal moments that are too large, or that the real one lacks, and can choose the wrong order."], "caution": "Some of these results are doubtful; see the notes after them.", "values": {"sites": {"La": {"Vzz_1e21_V_per_m2": -2.98, "asymmetry": 0.12, "Vzz_axis": "at 20° to its shortest bond (to C)", "isotope": "139La", "quadrupole_coupling_size_MHz": 14.8, "highest_NQR_line_MHz": 3.18}, "Fe": {"Vzz_1e21_V_per_m2": -3.46, "asymmetry": 0.1}, "C1": {"Vzz_1e21_V_per_m2": -3.64, "asymmetry": 0.14}, "C2": {"Vzz_1e21_V_per_m2": -2.88, "asymmetry": 0.07}}}, "structure": {"cell": {"a": 7.622, "b": 10.551, "c": 5.314}, "sites": [["La", "8j", 0.1677, 0.3554, 0], ["Fe", "4a", 0, 0, 0.25], ["C", "8j", 0.1624, 0.0795, 0], ["C", "8j", 0.1683, 0.6176, 0]], "relaxed_in": "r²SCAN", "starting_structure": "a calculated one, made by putting other elements into a structure from the Materials Project or the Crystallography Open Database and relaxing it with the learned potential PET-OMat"}, "ground_state": {"method": "r²SCAN", "program": "dft", "energy_above_hull_meV_per_atom": 60, "magnetic_order": "antiferromagnetic"}, "notes_on_the_results": {"notes": ["Among the atoms of La, Vzz lies along 2 different directions.", "At Fe, C1 and C2, a coarser mesh of k-points may change the gradient by up to a quarter, or by 0.04 × 10²¹ V/m² where it is small."]}, "run_times": {"this_property": ["r²SCAN single point with electric field gradients, 2 runs (14 atoms, spin-polarised): 68 s (576 k-points) and 78 s (864 k-points) on 16 vCPUs (AMD EPYC)."]}}